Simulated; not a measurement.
{"formula": "C16H16S2", "space_group": "P2_1/c", "property": "spin–orbit splittings at the band edges", "method": {"name": "r²SCAN with spin–orbit coupling", "program": "dft", "known_error": "In our tests on 11 semiconductors with no atom heavier than tellurium, r²SCAN's split-off energies were typically 5% under the measured ones (in Carrier and Wei, arXiv:cond-mat/0403409), while its gaps are usually too narrow, and its spin splittings have had only one test against measurement (Sakano et al., arXiv:1205.3005)."}, "notes": ["The bands, and so the gap, were made self-consistent with spin–orbit coupling, with no atom moved.", "The crystal has an inversion, which with time reversal keeps every level twofold, so no band's spins are split.", "Coordinates of k are in the reciprocal axes of the conventional cell.", "The remaining notes are on the crystal's structure and ground state.", "In a crystal of molecules, the gap in r²SCAN+rVV10 was typically 35 to 45% narrower than by G₀W₀ in our tests."], "structure": {"cell": {"a": 4.993, "b": 8.509, "c": 15.73, "beta": 88.92}, "sites": [["C", "4e", 0.029, 0.1081, 0.3183], ["C", "4e", 0.0345, 0.5584, 0.027], ["C", "4e", 0.0459, 0.5896, 0.2655], ["C", "4e", 0.1125, 0.5329, 0.1159], ["C", "4e", 0.2644, 0.0046, 0.7849], ["C", "4e", 0.2788, 0.6505, 0.5559], ["C", "4e", 0.3326, 0.0608, 0.6358], ["C", "4e", 0.4067, 0.0803, 0.72], ["H", "4e", 0.0645, 0.1501, 0.1843], ["H", "4e", 0.1988, 0.1816, 0.3334], ["H", "4e", 0.2194, 0.6495, 0.6229], ["H", "4e", 0.2886, 0.5297, 0.5328], ["H", "4e", 0.3234, 0.0177, 0.8505], ["H", "4e", 0.4502, 0.1161, 0.5853], ["H", "4e", 0.4741, 0.7064, 0.547], ["H", "4e", 0.4216, 0.6532, 0.7659], ["S", "4e", 0.0289, 0.7439, 0.4914]], "relaxed_in": "r²SCAN+rVV10", "starting_structure": "a measured one from the Crystallography Open Database"}, "values": {"r²SCAN_gap_without_the_coupling_eV": 2.55, "r²SCAN_gap_with_the_coupling_eV": 2.55, "valence_top_at": "zone-boundary point k = (0.5, 0, 0)", "conduction_bottom_at": "near k = (0.38, 0, −0.42)", "valence_spin_splitting_meV": 0, "valence_spin_splitting_coefficient_α_eV_Å": 0, "conduction_spin_splitting_meV": 0, "conduction_spin_splitting_coefficient_α_eV_Å": 0}, "ground_state": {"method": "r²SCAN+rVV10", "program": "dft", "energy_above_hull_meV_per_atom": 150, "magnetic_order": "none"}, "notes_on_the_results": {"notes": ["Without the coupling, neither edge is a threefold level that lies clear of the other bands, so no split-off energy is given.", "The remaining notes are on the crystal's structure and ground state.", "Its volume ends 6% smaller than in the measured structure from which it began. The calculation leaves out thermal and zero-point expansion."]}, "run_times": {"this_property": ["r²SCAN single point, 2 runs (68 atoms): 8 s (16 k-points) and 12 s (64 k-points) on 16 vCPUs (AMD EPYC).", "r²SCAN single point with band energies, 3 runs (68 atoms, 16 k-points): from 11 s (bands at 20 k-points) to 21 s (bands at 55 k-points) on 16 vCPUs, summing to 50 s.", "r²SCAN+SOC single point with band energies (68 atoms, 16 k-points, with a search for the band edges over many further k-points): 23 s on 16 vCPUs (AMD EPYC).", "Together these used 25 vCPU-minutes."]}}